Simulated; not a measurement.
{"formula": "Sr3Al2PuO9", "space_group": "P-3m1", "property": "effective masses", "method": {"name": "r²SCAN without spin–orbit coupling or phonons, as the bare bands' conductivity masses, averaged over each edge's carriers at 300 K", "program": "The DFT code and BoltzTraP2 26.3.1"}, "notes": ["A carrier's mass is the harmonic mean over directions.", "The distance to the next band is the least at one k-point, among the states within 0.1 eV of the edge.", "The masses are averaged over magnetic domains.", "The moments are held in their order, which a real crystal may have lost at 300 K. Another order, even of nearly the same energy, can halve or double a heavy mass.", "In reality an actinide's 5f bands are much changed by spin–orbit coupling and by correlation, which are left out, so the figures for any edge that is made of them are only a rough guide.", "The remaining notes are on the crystal's structure and ground state.", "A partly filled 5f shell has several states in r²SCAN, and a calculation can end in one that is up to 0.1 eV per atom above the lowest, with another gap and another ranking of the magnetic orders.", "r²SCAN puts the filled 5f levels of plutonium too high and the empty ones too low, so the real gap may be much wider than r²SCAN's, as it was by 1.5 to 2 eV in our tests of three dioxides.", "r²SCAN can choose the wrong magnetic order, or give one to a crystal that really has none."], "caution": "Some of these results are doubtful; see the notes after them.", "values": {"electron_mass_mₑ": 14, "electron_masses_by_direction_mₑ": {"in the ab plane": 11, "along c": 32}, "electron_density_of_states_mass_mₑ": 9.9, "effective_density_of_conduction_states_at_300_K_per_cm3": 7.8e+20, "distance_to_the_next_conduction_band_of_its_spin_eV": 0.01, "hole_mass_mₑ": 3.7, "hole_masses_by_direction_mₑ": {"in the ab plane": 3.3, "along c": 4.6}, "hole_density_of_states_mass_mₑ": 3.0, "effective_density_of_valence_states_at_300_K_per_cm3": 1.3e+20, "distance_to_the_next_valence_band_of_its_spin_eV": 0.4}, "structure": {"cell": {"a": 5.514, "c": 6.909}, "sites": [["Sr", "1a", 0, 0, 0], ["Sr", "2d", "1/3", "2/3", 0.3028], ["Al", "2d", "1/3", "2/3", 0.8576], ["Pu", "1b", 0, 0, 0.5], ["O", "3e", 0.5, 0, 0], ["O", "6i", 0.1724, 0.8276, 0.6763]], "relaxed_in": "r²SCAN", "starting_structure": "a calculated one from the Alexandria database"}, "ground_state": {"method": "r²SCAN", "program": "dft", "energy_above_hull_meV_per_atom": 51, "magnetic_order": "antiferromagnetic", "kind_of_order_is_decided_in_this_method": false}, "notes_on_the_results": {"notes": ["The gap of these bands, 0.73 eV, is well under HSE06's, 2.13, so their edges may be other states than the real ones, or have other shapes.", "The magnetic cell is twice as large as the crystal's primitive cell. That folds the bands, so the next band can be the same one, brought from another wavevector.", "The remaining notes are on the crystal's structure and ground state.", "The ground state's moments on plutonium are the spins alone, without the orbital moments that spin–orbit coupling brings. The real moments on plutonium, and their order, may be quite different, or they may vanish.", "The magnetic order is undecided, since the lowest states are too close to rank with confidence.", "The gap depends on the order: in r²SCAN and on the same k-points, another state, with a net moment of 2.0 μB per formula unit, has a gap that is 0.19 eV narrower.", "The moments vanish in a run with spin–orbit coupling, so the magnetic order that is given may exist only without it."], "on_the_method": {"known_error": "We have no test on magnets or on bands as narrow as its electrons' and holes', whose masses depend strongly on the functional, and whose real carriers often hop as small polarons."}}, "run_times": {"this_property": ["r²SCAN single point with band energies, 4 runs (30 atoms, 144 k-points, spin-polarised): from 46 s (bands at 40 k-points) to 3.5 min (bands at 320 k-points) on 16 vCPUs (Intel Xeon), summing to 8.2 min.", "BoltzTraP2, band interpolation and Boltzmann transport (30 atoms, 10 bands, 197 irreducible k-points): 4 s on 4 vCPUs (AMD EPYC).", "Together these used 2.2 vCPU-hours."]}}